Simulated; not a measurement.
{"formula": "C7H3ClN4", "space_group": "P2_1/c", "property": "orbital make-up of the electronic states", "method": {"name": "r²SCAN+rVV10, with Löwdin's projections of the states", "program": "our DFT code", "known_error": "In our tests on 61 crystals, our DFT code and VASP agreed within 0.05 eV on a centre and 1 point on a share nine times in ten, but another choice of orbitals often changes a share by 10 to 60% of itself, and typically moves a centre by 0.1 eV, or by 0.3 for an early metal's d and 0.7 for a metal's p."}, "notes": ["Our DFT code projects the states on free atoms' orbitals, made orthogonal by Löwdin's method, and our own script averages over energy, so counts and shares are approximate.", "A shell's centre is the mean energy of the middle 80% of its filled states, over all its element's atoms, and its marks are the means around their 10% and 90% points. Its count includes its share of the bonds, so a formally empty shell has one too.", "Energies are from the valence-band top, and states are counted down to −12 eV. A shell may have gaps between its marks, so its centre is a mean and needn't be a level. Weight in a distant band can pull a mark far out, and the centre too.", "The shares of the highest filled and the lowest empty state are means over any states that are degenerate with them. Those within 0.3 eV can differ, since a flatter band nearby can outweigh that state.", "The rest of the states lies in shells that aren't named, such as most elements' outer s, or in no orbital, as between the atoms.", "The remaining notes are on the crystal's structure and ground state.", "In a crystal of molecules, the gap in r²SCAN+rVV10 was typically 35 to 45% narrower than by G₀W₀ in our tests."], "caution": "Some of these results are doubtful; see the notes after them.", "values": {"filled_shells": {"C 2p": {"electrons_per_atom": 2.4, "centre_eV": -5.71, "lower_mark_eV": -9.6, "upper_mark_eV": -1.7}, "H 1s": {"electrons_per_atom": 0.5, "centre_eV": -7.0, "lower_mark_eV": -10.0, "upper_mark_eV": -4.6}, "N 2p": {"electrons_per_atom": 3.3, "centre_eV": -4.29, "lower_mark_eV": -8.3, "upper_mark_eV": -1.6}, "Cl 3p": {"electrons_per_atom": 5.0, "centre_eV": -3.79, "lower_mark_eV": -7.2, "upper_mark_eV": -2.2}}, "shares_within_0.3_eV_of_the_valence_band_top_percent": {"C 2p": 58, "N 2p": 36, "Cl 3p": 4, "the rest": 1}, "shares_within_0.3_eV_of_the_conduction_band_bottom_percent": {"N 2p": 49, "C 2p": 45, "Cl 3p": 1, "the rest": 4}, "shares_of_the_highest_filled_state_percent": {"C 2p": 60, "N 2p": 36, "Cl 3p": 4, "the rest": 1}, "shares_of_the_lowest_empty_state_percent": {"N 2p": 50, "C 2p": 45, "Cl 3p": 1, "the rest": 4}}, "structure": {"cell": {"a": 5.707, "b": 7.856, "c": 16.675, "beta": 106.06}, "sites": [["C", "4e", 0.0489, 0.224, 0.4868], ["C", "4e", 0.0576, 0.7242, 0.3761], ["C", "4e", 0.087, 0.2078, 0.5741], ["C", "4e", 0.1264, 0.6748, 0.5689], ["C", "4e", 0.1912, 0.169, 0.745], ["C", "4e", 0.2078, 0.1405, 0.4491], ["C", "4e", 0.337, 0.0949, 0.7022], ["H", "4e", 0.2312, 0.1572, 0.8118], ["H", "4e", 0.3991, 0.0577, 0.5903], ["H", "4e", 0.4983, 0.0212, 0.7309], ["N", "4e", 0.0081, 0.742, 0.2958], ["N", "4e", 0.2561, 0.5958, 0.6218], ["N", "4e", 0.2804, 0.1154, 0.6189], ["N", "4e", 0.3375, 0.0687, 0.418], ["Cl", "4e", 0.3201, 0.614, 0.4242]], "relaxed_in": "r²SCAN+rVV10", "starting_structure": "a measured one from the Crystallography Open Database"}, "ground_state": {"method": "r²SCAN+rVV10", "program": "our DFT code", "energy_above_hull_meV_per_atom": 394, "magnetic_order": "none"}, "notes_on_the_results": {"notes": ["What a shell has below the lowest energy that is counted, as in the 2s bands of N, O and F, is left out, so its count can be short. That limit may run through a band here, so the marks and centres of H 1s may depend on it.", "The remaining notes are on the crystal's structure and ground state.", "Its volume ends 5% smaller than in the measured structure from which it began. The calculation leaves out thermal and zero-point expansion."]}, "run_times": {"this_property": ["Our DFT code, r²SCAN+rVV10 single point with density of states (60 atoms, 60 k-points, 280-point k-mesh for the density of states): 3.5 min on 16 vCPUs (Intel Xeon)."]}}